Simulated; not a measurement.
{"formula": "CsPd2Bi", "space_group": "Pmmn", "property": "orbital make-up of the electronic states", "method": {"name": "r²SCAN+rVV10, with Löwdin's projections of the states", "program": "our DFT code", "known_error": "In our tests on 61 crystals, our DFT code and VASP agreed within 0.05 eV on a centre and 1 point on a share nine times in ten, but another choice of orbitals often changes a share by 10 to 60% of itself, and typically moves a centre by 0.1 eV, or by 0.3 for an early metal's d and 0.7 for a metal's p."}, "notes": ["Our DFT code projects the states on free atoms' orbitals, made orthogonal by Löwdin's method, and our own script averages over energy, so counts and shares are approximate.", "A shell's centre is the mean energy of the middle 80% of its filled states, over all its element's atoms, and its marks are the means around their 10% and 90% points. Its count includes its share of the bonds, so a formally empty shell has one too.", "Energies are from the Fermi level, and states are counted down to −12 eV, or −17 for Cs 5p, Bi 6s and Bi 6p. A shell may have gaps between its marks, so its centre is a mean and needn't be a level. Weight in a distant band can pull a mark far out, and the centre too.", "Densities of states are of both spins, and are converged to about 5%, except beside narrow peaks and in dips. Those at the Fermi level are averaged over about 0.1 eV, so beside a steep edge they take in its tail.", "The empty d shell of Cs isn't projected on, though those of Ca, Sr and Ba are. So the other atoms' figures take in part of that weight, and can read up to about a fifth higher than they would beside one of those three.", "The rest of the states lies in shells that aren't named, such as most elements' outer s, or in no orbital, as between the atoms. Most metals' empty p shells aren't projected on, so their neighbours' counts and shares take in part of that weight.", "These states are calculated without spin–orbit coupling, which would split Bi 6p and Cs 5p."], "values": {"filled_shells": {"Cs 5p": {"electrons_per_atom": 6.0, "centre_eV": -9.58, "lower_mark_eV": -9.8, "upper_mark_eV": -9.4}, "Pd 4d": {"electrons_per_atom": 9.5, "centre_eV": -2.57, "lower_mark_eV": -4.2, "upper_mark_eV": -1.4}, "Bi 6s": {"electrons_per_atom": 1.7, "centre_eV": -11.37, "lower_mark_eV": -11.8, "upper_mark_eV": -6.8}, "Bi 6p": {"electrons_per_atom": 3.6, "centre_eV": -2.9, "lower_mark_eV": -5.0, "upper_mark_eV": -0.6}}, "states_at_the_fermi_level_per_eV_per_atom": 0.56, "mean_states_per_eV_per_atom_in_ranges_from_the_fermi_level": {"−1.5 to 0 eV": 0.62, "−0.3 to 0 eV": 0.39, "0 to 0.3 eV": 0.45, "0 to 1.5 eV": 0.33}, "shares_at_the_fermi_level_percent": {"Bi 6p": 46, "Pd 4d": 38, "Bi 6s": 2, "the rest": 14}, "states_at_the_fermi_level_per_eV_per_atom_of_its_element": {"Pd 4d": 0.42, "Bi 6s": 0.04, "Bi 6p": 1.03}}, "structure": {"origin_choice": 2, "cell": {"a": 4.736, "b": 7.347, "c": 6.895}, "sites": [["Cs", "2a", 0.25, 0.25, 0.1179], ["Pd", "4e", 0.25, 0.0616, 0.5848], ["Bi", "2b", 0.25, 0.75, 0.368]], "relaxed_in": "r²SCAN+rVV10", "starting_structure": "a calculated one from the Alexandria database"}, "ground_state": {"method": "r²SCAN+rVV10", "program": "our DFT code", "energy_above_hull_meV_per_atom": 35, "magnetic_order": "none"}, "notes_on_the_results": {"notes": ["Within 1.5 eV of the Fermi level the density of states, per eV and atom and averaged over about 0.1 eV, is highest (2.24) at the lower end of that range. Within 1.5 eV of the Fermi level it is lowest (0.11) at +1.45 eV."]}, "run_times": {"this_property": ["Our DFT code, r²SCAN+rVV10 single point with density of states (8 atoms, 200 k-points, 1,260-point k-mesh for the density of states): 18 s on 16 vCPUs (AMD EPYC)."]}}